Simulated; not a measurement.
{"formula": "Ra2YMoO6", "space_group": "Immm", "property": "band gap", "method": {"name": "HSE06, without phonons or spin–orbit coupling", "program": "dft", "known_error": "In our one test on a magnet of a 4d or 5d metal HSE06's gap was about 2 eV wider than the measured one, and in 44 magnetic insulators of 3d metals it missed by 0.7 eV on average."}, "notes": ["Whether the gap is direct is judged in the zone of the magnetic cell, which is twice as large as the crystal's primitive cell and folds its bands.", "Spin–orbit coupling, which is left out, may change this gap.", "An atomic sphere holds only a third to three quarters of a 4d or 5d ion's spin.", "The remaining notes are on the crystal's structure and ground state.", "Nearly all the compounds of Ra from which the hull is built are copies of like elements' compounds, so a missing competing phase is likelier than usual.", "The gap in r²SCAN+U may be too narrow, but a U on Mo or W can also open a gap in a crystal that is really a metal.", "r²SCAN+U can choose the wrong magnetic order, or give one to a crystal that really has none.", "A U can give moments to a compound with one d electron that really has none, as it does the metal SrVO₃, and VO₂, whose ions really pair.", "With a U, an order of the d orbitals can distort a crystal far more than it really does."], "caution": "Some of these results are doubtful; see the notes after them.", "values": {"band_gap_eV": 1.03, "gap_type": "direct", "least_direct_gap_eV": 1.03, "band_gap_with_spin_orbit_eV": null, "sizes_of_the_largest_moments_within_atomic_spheres_μB": {"Mo": 0.52}}, "structure": {"cell": {"a": 5.958, "b": 6.021, "c": 8.546}, "sites": [["Ra", "4i", 0, 0, 0.2508], ["Y", "2b", 0, 0.5, 0.5], ["Mo", "2d", 0.5, 0, 0.5], ["O", "4j", 0.5, 0, 0.2631], ["O", "8n", 0.2306, 0.2648, 0]], "relaxed_in": "r²SCAN+U (U = 2.7 eV on Mo)", "starting_structure": "a guess, made by putting other elements into another crystal's structure, with its cell estimated from like compounds, by learned potentials and a fit to DFT's volumes"}, "ground_state": {"method": "r²SCAN+U", "program": "dft", "energy_above_hull_meV_per_atom": 0, "band_gap_eV": 0.78, "band_gap_with_spin_orbit_eV": 0.78, "magnetic_order": "antiferromagnetic"}, "notes_on_the_results": {"notes": ["HSE06 can hold up moments and open a false gap in a compound of a 4d or 5d metal that is really a metal, as many ruthenates and molybdates are.", "HSE06 with spin–orbit coupling isn't set up here for magnets. The change that the coupling makes in r²SCAN+U would leave a gap of 1.03 eV, but what it does to this partly filled shell there needn't hold in HSE06.", "The remaining notes are on the crystal's structure and ground state.", "The crystal's relaxation began in space group Fm-3m with 10 atoms in the primitive cell, and didn't keep that symmetry."]}, "run_times": {"this_property": ["HSE06 single point with band energies, 2 runs (20 atoms, 24 k-points, bands at 3 k-points, spin-polarised): 82 s to 1.9 min each on 32 vCPUs (Intel Xeon).", "PBEsol+U single point, 2 runs (20 atoms, 15 k-points, spin-polarised): 17 to 22 s each on 4 vCPUs (Intel Xeon).", "PBEsol+U search for the lowest filling of the orbitals (20 atoms, 15 k-points, spin-polarised, light settings): 3.7 min on 4 vCPUs (Intel Xeon).", "Together these used 2.0 vCPU-hours."]}}